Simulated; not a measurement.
{"formula": "Bi2O3", "space_group": "P31c", "property": "Bader charges", "method": {"name": "r²SCAN, with Bader's analysis of the density", "program": "our DFT code", "known_error": "In our tests on over 100 crystals, our DFT code's and VASP's mean charges of an element differed by 0.01 e in the median, and by about 0.3 e at most, in perchlorates, where our DFT code's match a calculation with all the electrons."}, "notes": ["Sites are numbered by element in the order of the structure's list, and are given only where an element's atoms differ by 0.05 e or more.", "A Bader charge is not an oxidation state: in a salt it's usually smaller, and in an alloy it also counts how the atoms share the space.", "Our own script averages the atoms' charges, and gives any maximum of the density on a bond between two like atoms of a non-metal or metalloid to those atoms.", "The values leave out spin–orbit coupling.", "The remaining notes are on the crystal's structure and ground state.", "With spin–orbit coupling a gap in r²SCAN is usually too narrow, so it needn't be nearer the real one than the gap without."], "values": {"mean_charges_e": {"Bi": 1.87, "O": -1.25}, "charges_of_unlike_sites_e": {"Bi1": 1.81, "Bi2": 1.89}, "mean_basin_volumes_Å3": {"Bi": 19.2, "O": 13.9}}, "structure": {"cell": {"a": 7.804, "c": 6.087}, "sites": [["Bi", "2b", "1/3", "2/3", 0], ["Bi", "6c", 0.1434, 0.3412, 0.4978], ["O", "6c", 0.0807, 0.4921, 0.8006], ["O", "6c", 0.1159, 0.8669, 0.1175]], "relaxed_in": "r²SCAN", "starting_structure": "a calculated one from the Materials Project"}, "ground_state": {"method": "r²SCAN", "program": "our DFT code", "energy_above_hull_meV_per_atom": 35, "magnetic_order": "none"}, "notes_on_the_results": {"notes": ["The remaining notes are on the crystal's structure and ground state.", "The crystal lies 35 meV per atom above another structure of this formula, a measured one (COD 1526458) in space group P2_1/c.", "Without spin–orbit coupling, a wide gap in r²SCAN of an oxide of Bi is typically within about 10% of the measured edge of absorption."]}, "run_times": {"this_property": ["Our DFT code, r²SCAN single point with Bader charges (20 atoms, 150 k-points): 20 s on 4 vCPUs (AMD EPYC)."]}}